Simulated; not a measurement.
{"formula": "MnIn2F6", "space_group": "P-1", "property": "magnetocrystalline anisotropy and orbital moments", "method": {"name": "r²SCAN with spin–orbit coupling, in the projected form, by second variation", "program": "dft", "known_error": "On insulators with first-row d³ or high-spin d⁵ ions in our tests, it missed the measured anisotropy by up to 0.35 meV per magnetic atom. On eight of those in the DFT code, second variation missed by up to 0.13 meV, which was half of that crystal's measured value, and gave the wrong sign for one with a tiny anisotropy. r²SCAN has no unique form for spins that can tilt. On 60 random magnets with small cells, in the DFT code but with older PAW data and coarser k-meshes, the spin–orbit part in its multicollinear form, which we trust less, differed from the projected form's by a median of 21%, and had the other sign for 6. In the projected form, second variation came within 10% of self-consistent runs for 56 of the 58 of those that had both."}, "notes": ["These values belong to the calculated collinear order, which may well not be the real one, and another order would have others.", "The anisotropy is for 0 K, and includes the dipolar energy.", "An element's sites are numbered as they come in the structure.", "The remaining notes are on the crystal's structure and ground state.", "In our tests on five chlorides and bromides, the gap in r²SCAN with a U was up to 1.5 eV too narrow. We have tested no fluoride, whose gap may be several eV too narrow.", "r²SCAN+U can choose the wrong magnetic order, or give one to a crystal that really has none."], "caution": "Some of these results are doubtful; see the notes after them.", "values": {"anisotropy_constant_MJ_per_m3": 0.016, "anisotropy_energy_meV_per_magnetic_atom": 0.012, "easy_axis": "[1 −0.20 −0.08]", "hard_axis": "[0.02 1 −0.59]", "direction_is_clear_of_the_known_error": false}, "structure": {"cell": {"a": 4.847, "b": 4.965, "c": 5.698, "alpha": 111.42, "beta": 101.65, "gamma": 89.95}, "sites": [["Mn", "1a", 0, 0, 0], ["In", "2i", 0.4217, 0.3777, 0.6549], ["F", "2i", 0.0629, 0.5995, 0.7636], ["F", "2i", 0.241, 0.9535, 0.3482], ["F", "2i", 0.3626, 0.24, 0.952]], "relaxed_in": "r²SCAN+U (U = 1.7 eV on Mn)", "starting_structure": "a calculated one from the Alexandria database"}, "ground_state": {"method": "r²SCAN+U", "program": "dft", "energy_above_hull_meV_per_atom": 4, "magnetic_order": "antiferromagnetic"}, "notes_on_the_results": {"notes": ["In the calculated order, spins are parallel out to 4.85 Å, and opposed in all of the Mn–Mn pairs at 4.97 Å and in all at 5.70 Å. The real crystal's pattern can be another.", "Spin–orbit coupling is added to the collinear state by second variation. In r²SCAN the spin moments within atomic spheres are Mn ±4.14, F1 ±0.03 μB. This calculation leaves out the U, so its moments and gap differ from the ground state's. Without spin–orbit coupling, and on a rough k-mesh, the gap is about 2.2 eV.", "The easiest direction comes out as [1 −0.20 −0.08]. Spins along [0.41 0.91 1] cost 0.0122 meV per magnetic atom more, and along [0.02 1 −0.59], the hardest, 0.0662. The barrier between the first two is K = 0.0157 MJ/m³. K is less than semilocal functionals usually miss by in an insulator, so which direction is easier isn't settled.", "In meV per magnetic atom, the energy along [0.41 0.91 1] less that along [1 −0.20 −0.08] is made of −0.0006 from spin–orbit coupling in second variation and +0.0128 from the dipolar fields between the atoms (without a sample's shape). Half the change in each element's spin–orbit energy is Mn −0.0085, In −0.0001, F +0.0074. That splits what two elements cause together equally between them, and would add up to the first part if second order were exact.", "Orbital moments projected on orthogonalised (Löwdin) atomic orbitals are all under 0.002 μB.", "The elements' parts nearly cancel, so second variation may be far off a self-consistent result.", "The dipolar part is summed over the spin density of the run without spin–orbit coupling. It leaves out each atom's field on itself, taking an atom to be all the points that lie nearest to it. With touching spheres as the atoms, it would be +0.0278 meV per magnetic atom, in place of +0.0128.", "In its projected form, r²SCAN sees the spin density only along the direction that is being tested, so a tilt of the spins away from that direction has no exchange field.", "The finest k-mesh has 320 points, with a smearing of 0.05 eV. The directions are compared by their free energies at that smearing. The PAW data and the cutoff, of 627 eV, are the defaults of the DFT code."]}, "run_times": {"this_property": ["r²SCAN single point (18 atoms, 40 k-points, spin-polarised): 23 s on 4 vCPUs (Intel Xeon).", "NumPy and SciPy, dipolar sum over the spin density: 13 s on 4 vCPUs (Intel Xeon).", "r²SCAN single point with force-theorem magnetic anisotropy, continued from the converged state, 2 runs (18 atoms, 40 k-points, spin-polarised): 1.8 min and 5.9 min (320-point k-mesh for the non-self-consistent bands) on 4 vCPUs (Intel Xeon).", "Together these used 33 vCPU-minutes."]}}